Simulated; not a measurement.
{"formula": "Hf2MnFe", "space_group": "Fm-3m", "property": "orbital make-up of the electronic states", "method": {"name": "r²SCAN, with Löwdin's projections of the states", "program": "our DFT code", "known_error": "In our tests on 61 crystals, our DFT code and VASP agreed within 0.05 eV on a centre and 1 point on a share nine times in ten, but another choice of orbitals often changes a share by 10 to 60% of itself, and typically moves a centre by 0.1 eV, or by 0.3 for an early metal's d and 0.7 for a metal's p."}, "notes": ["Our DFT code projects the states on free atoms' orbitals, made orthogonal by Löwdin's method, and our own script averages over energy, so counts and shares are approximate.", "A shell's centre is the mean energy of the middle 80% of its filled states, over all its element's atoms, and its marks are the means around their 10% and 90% points. Its count includes its share of the bonds, so a formally empty shell has one too.", "Energies are from the Fermi level, and states are counted down to −12 eV, or −17 for Hf 5d. A shell may have gaps between its marks, so its centre is a mean and needn't be a level. Weight in a distant band can pull a mark far out, and the centre too.", "Densities of states are of both spins, and are converged to about 5%, except beside narrow peaks and in dips. Those at the Fermi level are averaged over about 0.1 eV, so beside a steep edge they take in its tail.", "The rest of the states lies in shells that aren't named, such as most elements' outer s, or in no orbital, as between the atoms. Most metals' empty p shells aren't projected on, so their neighbours' counts and shares take in part of that weight.", "These states are calculated without spin–orbit coupling, which would split Hf 5d.", "The remaining notes are on the crystal's structure and ground state.", "r²SCAN puts the magnetic metals Cr, Fe and Co too low in energy beside many of their compounds, so one that has been made can seem unstable, most of all where that element is among its competing phases.", "r²SCAN can give a metal moments that are too large, or that the real one lacks, and can choose the wrong order."], "structure": {"cell": {"a": 6.494}, "sites": [["Hf", "8c", 0.25, 0.25, 0.25], ["Mn", "4a", 0, 0, 0], ["Fe", "4b", 0.5, 0.5, 0.5]], "relaxed_in": "r²SCAN", "starting_structure": "a calculated one from the Alexandria database"}, "values": {"filled_shells": {"Hf 5d": {"electrons_per_atom": 3.2, "centre_eV": -2.15, "lower_mark_eV": -4.1, "upper_mark_eV": -0.5}, "Mn 3d": {"electrons_per_atom": 5.6, "centre_eV": -2.78, "lower_mark_eV": -3.8, "upper_mark_eV": -0.8}, "Fe 3d": {"electrons_per_atom": 6.8, "centre_eV": -2.01, "lower_mark_eV": -3.4, "upper_mark_eV": -0.6}}, "states_at_the_fermi_level_per_eV_per_atom": 1.03, "mean_states_per_eV_per_atom_in_ranges_from_the_fermi_level": {"−1.5 to 0 eV": 1.05, "−0.3 to 0 eV": 0.93, "0 to 0.3 eV": 1.11, "0 to 1.5 eV": 0.86}, "shares_at_the_fermi_level_percent": {"Hf 5d": 37, "Mn 3d": 30, "Fe 3d": 14, "the rest": 18}, "states_at_the_fermi_level_per_eV_per_atom_of_its_element": {"Hf 5d": 0.76, "Mn 3d": 1.25, "Fe 3d": 0.59}}, "ground_state": {"method": "r²SCAN", "program": "our DFT code", "energy_above_hull_meV_per_atom": 115, "magnetic_order": "ferromagnetic"}, "notes_on_the_results": {"notes": ["Within 1.5 eV of the Fermi level the density of states, per eV and atom and averaged over about 0.1 eV, is highest (1.48) at −0.80 eV. It stays above half of that from −1.58 to +0.72 eV, which reaches beyond those 1.5 eV. Within 1.5 eV of the Fermi level it is lowest (0.28) at the upper end of that range."]}, "run_times": {"this_property": ["Our DFT code, r²SCAN single point with density of states (4 atoms, 10×10×10 k-mesh, 18×18×18 k-mesh for the density of states, spin-polarised): 41 s on 4 vCPUs (AMD EPYC)."]}}